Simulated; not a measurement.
{"material": "amorphous SiO₂/largely crystalline HfO₂ with an oxide layer of 75% Mo and 25% Pa", "family": "dipole layers between amorphous silica and largely crystalline hafnia", "design": {"dopant": "Pa", "codopant": "Mo", "share": 75}, "added_cations_1e14_per_cm2": {"Mo": 5.44, "Pa": 1.81}, "method": "Learned potentials made this structure. NEP89 quenched the two films, and PET-MAD relaxed them, and then, with every mass set to 25 u, melted the middle of the stack at 5000 K, held it at 3200 K for 4.5 ps, cooled it to 1400 K in 9 ps and then to 100 K, and relaxed it. r²SCAN at 500 eV (PAW, Γ point, dipole correction) then relaxed it for up to 12 steps, towards 0.12 eV/Å. Atoms tagged 0 stayed where the potentials put them, and those tagged 2 moved as one body. The undoped stacks' and crystalline oxides' values were calculated beforehand in the DFT code, with the same PAW files. A threshold shift is the vacuum step of a blank, which is the same stack with a layer of HfO₂, less this stack's.", "check_against_measurements": "This method missed its check: for six elements, differences between mean shifts were 0.32 V off, where 0.25 was allowed and predicting no change gives 0.44. That supports a large change's direction, and not its size. The other quantities are unchecked. No measured shift was compared for Mo. No measured shift was compared for Pa.", "limits": "There is no silicon channel, gate metal or fixed charge, and the layer was put at the interface by hand. The potentials have no explicit long-range electrostatics. PET-MAD's energies favour large dipoles more than r²SCAN's do, so it probably exaggerates differences between layers. The slab's free faces can set its gap. The melt's height is fixed by an assumed volume for each oxide, which the added thickness mostly repeats.", "note": "This is one small glass. Its step scatters from glass to glass by 0.6 to 1.2 V, depending on the layer, so only the mean of many is a prediction. A state's shares are as the DFT code divides it among the atoms, and another division would give other shares.", "zero_of_the_shifts": "The blank only adds HfO₂ to HfO₂, which should shift nothing, yet its vacuum step lies 0.26 ± 0.05 V from that of the stack with no layer, for an unknown cause. So the zero of these shifts is unsure by about that much, and those from the blank were mostly more negative than the measured ones. This layer's mean shift is negative from the blank and positive from the stack with no layer, so the calculation doesn't show which way it moves a threshold.", "threshold_shift_of_all_cells_V": {"mean": -0.238, "standard_error": 0.08, "cells": 124, "mean_from_the_stack_with_no_layer": 0.026}, "r2SCAN": {"vacuum_step_hafnia_less_silica_eV": -1.582, "slab_gap_eV": 2.717, "highest_filled_state_shares": {"O": 0.95, "Si": 0.0, "Hf": 0.04, "Pa": 0.0, "Mo": 0.0}, "lowest_empty_state_shares": {"O": 0.24, "Si": 0.0, "Hf": 0.01, "Pa": 0.48, "Mo": 0.27}, "threshold_shift_V": -0.273, "largest_force_left_eV_per_angstrom": 0.172, "dopants": {"Mo": {"effective_coordination_number": 3.72, "oxygen_bond_angstrom": 1.776, "share_of_its_oxygens_on_Si": 0.04, "share_of_its_oxygens_on_Hf": 0.44}, "Pa": {"effective_coordination_number": 6.67, "oxygen_bond_angstrom": 2.254, "share_of_its_oxygens_on_Si": 0.08, "share_of_its_oxygens_on_Hf": 0.5}}, "Si_O_Si_bridges": 47, "oxygens_on_one_Si": 2, "O_O_bonds": 0}, "structure_from_the_learned_potentials": {"cell_angstrom": [10.5, 10.5, 31.0], "elements": "O O O O O O O O O O Si O O Si O Si O Si Si Si O O Si O Si Si O O O O O O O O O Si Si Si Si O O O O Si Si Si Si O O O O O O Si O Si Si Si O Si Si O O O Si O O O O O O O Hf O O Hf O O O Hf Hf O Hf O Hf Hf Hf Hf O Hf O O Hf O O O Hf Hf Hf O O O O O O O O O O O O Hf Hf O Hf Hf O O O Hf O O Hf O O O O O Hf O O O O O O Hf O O Hf O O O O Hf O O Pa O O O O Mo O O O O Mo Pa Mo O O O O O Mo O Mo O O Mo O O O O O", "tags": "0000001010011001100101110011100000010111111100110101001010111010101111111112112222111122112121221122222111122212112212111111212121221221221122221111111111111111111111111111111", "positions_angstrom": [[5.554, 1.892, 6.447], [6.562, 4.452, 5.939], [10.26, 9.547, 7.885], [0.335, 1.472, 9.003], [4.855, 10.169, 7.812], [3.696, 0.195, 5.471], [9.586, 4.61, 12.002], [0.95, 10.071, 5.558], [1.353, 8.972, 12.726], [6.982, 8.707, 7.913], [5.445, 3.518, 6.741], [5.465, 1.06, 14.544], [4.84, 1.082, 11.49], [2.313, 3.588, 6.375], [0.058, 5.784, 8.15], [3.584, 6.95, 9.717], [3.268, 3.172, 11.526], [0.138, 5.9, 6.536], [1.889, 1.726, 8.607], [3.823, 6.822, 12.575], [4.656, 7.613, 8.717], [2.042, 7.069, 9.203], [1.35, 7.803, 13.814], [8.002, 3.807, 9.912], [2.177, 0.62, 5.931], [10.296, 10.442, 9.213], [7.027, 4.344, 12.322], [2.175, 0.813, 12.071], [8.544, 2.182, 11.814], [8.821, 9.131, 5.854], [3.919, 3.954, 6.284], [5.776, 3.847, 8.331], [0.394, 7.495, 6.186], [2.238, 0.575, 7.54], [6.264, 9.827, 5.671], [5.736, 10.23, 11.597], [7.304, 8.705, 6.299], [3.332, 1.599, 11.251], [0.786, 6.082, 9.561], [0.216, 6.733, 13.257], [8.863, 0.147, 9.966], [6.434, 5.804, 10.299], [3.676, 7.662, 11.177], [2.837, 4.617, 11.011], [7.601, 5.665, 6.381], [6.919, 4.729, 9.135], [8.657, 0.612, 11.532], [5.007, 9.372, 12.775], [7.612, 5.646, 8.004], [2.935, 5.48, 12.367], [9.173, 5.46, 5.935], [10.0, 0.196, 12.332], [2.057, 3.175, 7.923], [10.387, 9.056, 6.342], [0.85, 9.804, 10.282], [5.102, 0.3, 6.327], [6.709, 5.897, 11.923], [5.566, 8.991, 8.677], [1.375, 4.732, 10.298], [0.975, 10.224, 11.852], [8.31, 3.715, 11.526], [7.103, 7.134, 5.844], [5.422, 6.483, 12.729], [1.957, 2.213, 5.509], [9.684, 6.242, 12.082], [1.336, 4.87, 6.025], [5.775, 9.458, 10.19], [8.108, 6.736, 12.222], [3.83, 5.342, 9.926], [10.255, 6.748, 10.628], [3.007, 1.454, 9.696], [7.266, 10.478, 12.04], [4.727, 2.964, 20.154], [0.993, 2.235, 18.021], [8.325, 6.949, 21.819], [1.289, 7.203, 23.997], [3.06, 1.633, 19.876], [8.221, 1.671, 21.868], [8.289, 5.838, 25.472], [10.039, 4.538, 25.101], [4.791, 1.954, 24.0], [4.791, 5.835, 25.469], [9.99, 5.476, 21.419], [8.444, 2.416, 18.097], [10.137, 5.825, 17.964], [10.088, 0.243, 21.445], [6.537, 9.787, 25.099], [6.542, 4.542, 25.099], [8.234, 9.636, 21.581], [6.56, 0.296, 21.425], [6.538, 8.314, 23.707], [1.357, 1.682, 21.829], [1.288, 1.952, 24.001], [1.221, 4.399, 21.565], [1.288, 8.643, 25.522], [8.287, 0.585, 25.476], [3.093, 5.546, 21.429], [8.394, 2.895, 20.13], [10.037, 9.789, 25.1], [3.04, 3.064, 23.715], [10.039, 3.064, 23.713], [8.286, 8.644, 25.519], [4.792, 3.394, 25.526], [4.756, 6.875, 21.873], [5.681, 9.018, 15.52], [4.877, 4.363, 21.68], [1.284, 6.909, 21.834], [4.786, 0.585, 25.471], [10.039, 8.314, 23.709], [3.039, 8.316, 23.709], [2.993, 7.478, 13.822], [8.288, 7.202, 23.994], [1.337, 2.942, 20.062], [6.606, 1.7, 19.934], [4.788, 7.203, 23.995], [3.04, 4.538, 25.102], [4.748, 9.651, 21.142], [1.29, 5.834, 25.47], [6.291, 4.378, 19.568], [8.349, 8.266, 20.057], [9.93, 1.64, 15.659], [6.746, 9.756, 19.475], [1.232, 8.123, 20.177], [8.596, 8.434, 17.949], [8.29, 3.395, 25.526], [10.102, 9.359, 19.926], [10.036, 5.786, 23.514], [1.378, 9.62, 21.64], [8.289, 1.952, 24.001], [4.807, 1.643, 21.829], [1.288, 3.392, 25.529], [3.032, 0.536, 23.515], [4.31, 5.256, 17.922], [3.039, 5.787, 23.515], [10.035, 0.536, 23.516], [3.007, 0.319, 21.357], [4.789, 8.643, 25.523], [6.536, 0.537, 23.515], [6.469, 5.649, 21.416], [3.052, 6.922, 19.856], [1.286, 0.584, 25.474], [6.541, 5.787, 23.512], [6.542, 3.065, 23.712], [3.038, 9.79, 25.1], [10.002, 4.192, 19.656], [0.166, 9.981, 17.114], [2.143, 9.463, 17.065], [10.041, 4.247, 16.634], [3.092, 4.088, 19.987], [10.007, 6.826, 19.876], [0.975, 8.361, 15.297], [6.086, 0.769, 18.132], [3.532, 7.836, 17.306], [5.152, 2.284, 18.071], [3.085, 10.263, 15.344], [2.472, 5.673, 15.863], [6.411, 5.489, 17.841], [4.779, 8.315, 19.376], [9.534, 8.551, 16.406], [8.205, 4.405, 21.503], [8.15, 5.678, 18.318], [1.506, 5.027, 18.306], [5.959, 7.183, 17.584], [7.043, 0.62, 16.775], [4.767, 10.026, 14.533], [6.504, 4.706, 16.367], [2.778, 6.037, 17.472], [6.529, 7.158, 20.013], [1.115, 7.511, 17.991], [9.975, 2.533, 17.085], [10.04, 1.706, 20.125], [8.572, 9.133, 15.166], [4.711, 10.093, 17.932], [9.641, 6.761, 16.21], [2.628, 9.462, 19.371]]}, "structure_after_r2SCAN": {"cell_angstrom": [10.5, 10.5, 31.0], "elements": "O O O O O O O O O O Si O O Si O Si O Si Si Si O O Si O Si Si O O O O O O O O O Si Si Si Si O O O O Si Si Si Si O O O O O O Si O Si Si Si O Si Si O O O Si O O O O O O O Hf O O Hf O O O Hf Hf O Hf O Hf Hf Hf Hf O Hf O O Hf O O O Hf Hf Hf O O O O O O O O O O O O Hf Hf O Hf Hf O O O Hf O O Hf O O O O O Hf O O O O O O Hf O O Hf O O O O Hf O O Pa O O O O Mo O O O O Mo Pa Mo O O O O O Mo O Mo O O Mo O O O O O", "tags": "0000001010011001100101110011100000010111111100110101001010111010101111111112112222111122112121221122222111122212112212111111212121221221221122221111111111111111111111111111111", "positions_angstrom": [[5.554, 1.892, 6.447], [6.562, 4.452, 5.939], [10.26, 9.547, 7.885], [0.335, 1.472, 9.003], [4.855, 10.169, 7.812], [3.696, 0.195, 5.471], [9.618, 4.551, 11.926], [0.95, 10.071, 5.558], [1.317, 8.962, 12.887], [6.982, 8.707, 7.913], [5.445, 3.518, 6.741], [5.613, 0.378, 14.97], [4.757, 1.005, 11.579], [2.313, 3.588, 6.375], [0.058, 5.784, 8.15], [3.595, 6.91, 9.691], [3.22, 3.116, 11.519], [0.138, 5.9, 6.536], [1.889, 1.726, 8.607], [3.886, 6.741, 12.528], [4.656, 7.613, 8.717], [2.059, 7.049, 9.178], [1.413, 7.644, 13.79], [7.994, 3.772, 9.882], [2.177, 0.62, 5.931], [10.296, 10.442, 9.213], [7.067, 4.292, 12.302], [2.091, 0.774, 12.101], [8.573, 2.133, 11.789], [8.821, 9.131, 5.854], [3.919, 3.954, 6.284], [5.776, 3.847, 8.331], [0.394, 7.495, 6.186], [2.238, 0.575, 7.54], [6.264, 9.827, 5.671], [5.691, 10.179, 11.63], [7.304, 8.705, 6.299], [3.264, 1.536, 11.281], [0.804, 6.071, 9.542], [0.302, 6.611, 13.175], [8.852, 0.126, 9.958], [6.451, 5.792, 10.306], [3.686, 7.6, 11.161], [2.843, 4.568, 10.986], [7.601, 5.665, 6.381], [6.919, 4.729, 9.135], [8.623, 0.557, 11.525], [5.001, 9.244, 12.772], [7.612, 5.646, 8.004], [2.985, 5.413, 12.35], [9.173, 5.46, 5.935], [9.924, 0.082, 12.36], [2.057, 3.175, 7.923], [10.387, 9.056, 6.342], [0.81, 9.766, 10.322], [5.102, 0.3, 6.327], [6.761, 5.848, 11.919], [5.566, 8.991, 8.677], [1.382, 4.723, 10.287], [0.917, 10.153, 11.907], [8.332, 3.659, 11.482], [7.103, 7.134, 5.844], [5.47, 6.418, 12.72], [1.957, 2.213, 5.509], [9.718, 6.174, 12.03], [1.336, 4.87, 6.025], [5.749, 9.46, 10.195], [8.157, 6.68, 12.225], [3.838, 5.3, 9.905], [10.268, 6.74, 10.598], [2.974, 1.401, 9.717], [7.218, 10.468, 12.052], [4.767, 1.828, 20.146], [1.11, 1.25, 18.026], [8.414, 5.772, 21.827], [1.365, 6.014, 24.013], [3.132, 0.5, 19.89], [8.326, 0.494, 21.884], [8.364, 4.648, 25.489], [10.115, 3.349, 25.118], [4.867, 0.765, 24.016], [4.867, 4.645, 25.485], [10.078, 4.308, 21.418], [8.552, 1.366, 18.11], [10.12, 4.96, 17.819], [10.148, -0.925, 21.478], [6.613, 8.598, 25.115], [6.618, 3.352, 25.116], [8.286, 8.458, 21.625], [6.636, -0.868, 21.455], [6.613, 7.125, 23.723], [1.429, 0.509, 21.847], [1.364, 0.763, 24.017], [1.336, 3.238, 21.628], [1.364, 7.454, 25.538], [8.363, -0.604, 25.492], [3.149, 4.395, 21.429], [8.522, 1.72, 20.146], [10.113, 8.599, 25.116], [3.116, 1.874, 23.732], [10.115, 1.875, 23.73], [8.362, 7.454, 25.535], [4.868, 2.205, 25.542], [4.831, 5.714, 21.871], [5.668, 8.201, 15.353], [4.917, 3.192, 21.687], [1.349, 5.739, 21.848], [4.861, -0.604, 25.488], [10.115, 7.125, 23.726], [3.115, 7.126, 23.726], [3.073, 7.409, 13.782], [8.364, 6.013, 24.011], [1.401, 1.794, 20.118], [6.697, 0.55, 19.964], [4.864, 6.013, 24.011], [3.116, 3.349, 25.118], [4.846, 8.493, 21.166], [1.366, 4.644, 25.486], [6.269, 3.282, 19.541], [8.432, 7.08, 20.105], [10.032, 0.672, 15.676], [6.836, 8.569, 19.496], [1.309, 6.997, 20.218], [8.829, 7.128, 17.991], [8.366, 2.206, 25.542], [10.156, 8.189, 20.001], [10.112, 4.596, 23.53], [1.444, 8.453, 21.706], [8.365, 0.762, 24.018], [4.878, 0.482, 21.835], [1.364, 2.203, 25.545], [3.107, -0.653, 23.531], [4.328, 4.323, 17.939], [3.115, 4.598, 23.532], [10.11, -0.653, 23.532], [3.08, -0.848, 21.365], [4.864, 7.453, 25.539], [6.612, -0.653, 23.532], [6.526, 4.466, 21.422], [3.118, 5.831, 19.884], [1.362, -0.606, 25.49], [6.616, 4.597, 23.528], [6.618, 1.876, 23.728], [3.113, 8.6, 25.116], [10.129, 2.994, 19.778], [0.235, 9.053, 17.36], [2.272, 8.654, 17.249], [10.059, 3.276, 16.643], [3.136, 2.976, 19.938], [10.11, 5.667, 19.877], [1.105, 7.836, 15.382], [6.199, -0.369, 18.197], [3.607, 6.921, 17.417], [5.285, 1.149, 18.067], [3.196, 9.63, 15.657], [2.554, 4.9, 15.838], [6.448, 4.396, 17.851], [4.884, 7.167, 19.4], [9.737, 7.646, 16.471], [8.244, 3.246, 21.482], [8.218, 4.496, 18.295], [1.474, 4.158, 18.243], [6.068, 6.119, 17.588], [7.227, -0.59, 16.909], [4.797, 9.449, 14.643], [6.503, 3.614, 16.378], [2.802, 5.138, 17.478], [6.609, 5.976, 20.02], [1.211, 6.638, 17.992], [10.076, 1.558, 17.104], [10.135, 0.493, 20.108], [8.717, 8.286, 15.318], [4.77, 8.998, 18.048], [9.985, 5.894, 16.031], [2.726, 8.396, 19.516]]}, "run_times": ["melt and quench of 2 cells with the learned potential PET-MAD, 64 runs (175 atoms): 2,319 to 5,600 s each on 4 vCPUs (AMD EPYC, Intel Xeon).", "r²SCAN relaxation, 127 runs (175 atoms): 278 to 2,631 s each on 16 vCPUs (AMD EPYC, Intel Xeon).", "HSE06 single point, 4 runs (175 atoms): 526 to 1,227 s each on 16 vCPUs (AMD EPYC, Intel Xeon)."]}